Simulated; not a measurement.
{"formula": "Y2MgZn4Ga3", "space_group": "P-4m2", "property": "orbital make-up of the electronic states", "method": {"name": "r²SCAN, with Löwdin's projections of the states", "program": "our DFT code", "known_error": "In our tests on 61 crystals, our DFT code and VASP agreed within 0.05 eV on a centre and 1 point on a share nine times in ten, but another choice of orbitals often changes a share by 10 to 60% of itself, and typically moves a centre by 0.1 eV, or by 0.3 for an early metal's d and 0.7 for a metal's p."}, "notes": ["Our DFT code projects the states on free atoms' orbitals, made orthogonal by Löwdin's method, and our own script averages over energy, so counts and shares are approximate.", "A shell's centre is the mean energy of the middle 80% of its filled states, over all its element's atoms, and its marks are the means around their 10% and 90% points. Its count includes its share of the bonds, so a formally empty shell has one too.", "In our tests against measurement (in arXiv:1505.05245 and arXiv:2007.11150), r²SCAN put the d states of Zn and Cd 1.6 to 3.2 eV too high.", "Energies are from the Fermi level, and states are counted down to −17 eV. A shell may have gaps between its marks, so its centre is a mean and needn't be a level. Weight in a distant band can pull a mark far out, and the centre too.", "Densities of states are of both spins, and are converged to about 5%, except beside narrow peaks and in dips. Those at the Fermi level are averaged over about 0.1 eV, so beside a steep edge they take in its tail.", "The rest of the states lies in shells that aren't named, such as most elements' outer s, or in no orbital, as between the atoms. Most metals' empty p shells aren't projected on, so their neighbours' counts and shares take in part of that weight.", "The d shell of Y is wide enough to take in part of the neighbours' states, so its weight in the filled states and at the Fermi level can be too high."], "structure": {"cell": {"a": 4.115, "c": 10.928}, "sites": [["Y", "2g", 0, 0.5, 0.2614], ["Mg", "1a", 0, 0, 0], ["Zn", "1c", 0.5, 0.5, 0.5], ["Zn", "1d", 0, 0, 0.5], ["Zn", "2g", 0, 0.5, 0.8544], ["Ga", "1b", 0.5, 0.5, 0], ["Ga", "2g", 0, 0.5, 0.6358]], "relaxed_in": "r²SCAN", "starting_structure": "a calculated one from the Alexandria database"}, "values": {"filled_shells": {"Y 4d": {"electrons_per_atom": 2.4, "centre_eV": -2.1, "lower_mark_eV": -6.7, "upper_mark_eV": -0.3}, "Zn 3d": {"electrons_per_atom": 9.9, "centre_eV": -7.61, "lower_mark_eV": -8.0, "upper_mark_eV": -7.3}, "Ga 4s": {"electrons_per_atom": 1.4, "centre_eV": -6.79, "lower_mark_eV": -9.1, "upper_mark_eV": -2.7}, "Ga 4p": {"electrons_per_atom": 3.2, "centre_eV": -2.71, "lower_mark_eV": -6.5, "upper_mark_eV": -0.7}}, "states_at_the_fermi_level_per_eV_per_atom": 0.29, "mean_states_per_eV_per_atom_in_ranges_from_the_fermi_level": {"−1.5 to 0 eV": 0.45, "−0.3 to 0 eV": 0.32, "0 to 0.3 eV": 0.29, "0 to 1.5 eV": 0.26}, "shares_at_the_fermi_level_percent": {"Y 4d": 47, "Ga 4p": 28, "Ga 4s": 2, "Zn 3d": 1, "the rest": 22}, "states_at_the_fermi_level_per_eV_per_atom_of_its_element": {"Y 4d": 0.67, "Zn 3d": 0.01, "Ga 4s": 0.019, "Ga 4p": 0.27}}, "ground_state": {"method": "r²SCAN", "program": "our DFT code", "energy_above_hull_meV_per_atom": 37, "magnetic_order": "none"}, "notes_on_the_results": {"notes": ["Within 1.5 eV of the Fermi level the density of states, per eV and atom and averaged over about 0.1 eV, is highest (0.55) at −1.10 eV. Within 1.5 eV of the Fermi level it is lowest (0.18) at +0.50 eV."]}, "run_times": {"this_property": ["Our DFT code, r²SCAN single point with density of states (10 atoms, 324 k-points, 1,536-point k-mesh for the density of states): 32 s on 16 vCPUs (AMD EPYC)."]}}